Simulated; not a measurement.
{"formula": "LiMgAlF6", "space_group": "P321", "property": "electronic permittivity and Born charges", "method": {"name": "HSE06 perturbation theory, with the ions held, on the structure from r²SCAN", "program": "dft", "known_error": "In our tests of HSE06 on 19 crystals without moments, the electronic permittivity was typically 2% from the measured one, and at worst 35% too low."}, "notes": ["The indices and the reflectance, at normal incidence, hold well below the gap and above the vibrations, and the polarisability is by Clausius and Mossotti's relation. A single permittivity is a mean over directions, and the single index and the reflectance follow from the mean electronic permittivity. The principal indices are listed lowest first, and the birefringence is their spread.", "Tensors have x along a and y in the plane of a and b, and a Born tensor is that of the atom at its site's listed position, with a row for each direction of the field. An element's sites are numbered in the structure's order.", "The structure's stability wasn't tested in HSE06.", "The remaining notes are on the crystal's structure and ground state.", "The gap of a halide in r²SCAN is typically 25 to 35% too narrow, by our tests."], "values": {"electronic_permittivity": 1.94, "refractive_index": 1.39, "principal_refractive_indices": [1.388, 1.394, 1.394], "birefringence": 0.007, "reflectance_below_the_gap": 0.027, "electronic_polarisability_Å3_per_formula_unit": 5.09, "electronic_permittivity_tensor": [[1.94, 0, 0], [0, 1.94, 0], [0, 0, 1.93]], "born_charges_e": [{"site": "Li", "mean": 1.09, "tensor": [[1.1, 0, 0], [0, 1.11, -0.01], [0, -0.04, 1.05]]}, {"site": "Mg", "mean": 2.08, "tensor": [[2.07, 0, 0], [0, 2.08, -0.01], [0, -0.05, 2.08]]}, {"site": "Al1", "mean": 2.79, "tensor": [[2.86, 0, 0], [0, 2.86, 0], [0, 0, 2.64]]}, {"site": "Al2", "mean": 2.83, "tensor": [[2.84, 0.01, 0], [-0.01, 2.84, 0], [0, 0, 2.8]]}, {"site": "F1", "mean": -0.99, "tensor": [[-1.0, 0.12, 0.19], [0.13, -1.02, 0.01], [0.2, 0.01, -0.94]]}, {"site": "F2", "mean": -1.0, "tensor": [[-1.09, -0.08, 0.25], [-0.07, -0.92, 0.01], [0.25, 0.01, -0.99]]}, {"site": "F3", "mean": -1.0, "tensor": [[-1.1, 0.05, -0.26], [0.06, -0.91, -0.01], [-0.26, -0.02, -1.0]]}]}, "structure": {"cell": {"a": 8.298, "c": 4.508}, "sites": [["Li", "3e", 0.298, 0, 0], ["Mg", "3f", 0.6404, 0, 0.5], ["Al", "1b", 0, 0, 0.5], ["Al", "2d", "1/3", "2/3", 0.0048], ["F", "6g", 0.0959, 0.8862, 0.2801], ["F", "6g", 0.1268, 0.5516, 0.2332], ["F", "6g", 0.2189, 0.7595, 0.7784]], "relaxed_in": "r²SCAN", "starting_structure": "a calculated one from the Materials Project"}, "ground_state": {"method": "r²SCAN", "program": "dft", "energy_above_hull_meV_per_atom": 0, "magnetic_order": "none"}, "run_times": {"this_property": ["HSE06 single point (27 atoms, 16 k-points): 23 s on 16 vCPUs (AMD EPYC).", "HSE06 DFPT permittivity and Born charges with their ground state (27 atoms, 16 k-points, further k-points of its own for the field's response): 65 s on 16 vCPUs (AMD EPYC).", "Together these used 23 vCPU-minutes."]}}